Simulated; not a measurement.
{"formula": "Fe5NiRh6", "space_group": "Cmmm", "property": "relaxed structure and formation energy", "method": {"name": "r²SCAN", "program": "dft", "known_error": "On magnetic metals in our tests, it missed measured formation enthalpies by 0.08 eV per atom and volumes by 2% on average. Its competing phases and elements may have used any of our builds. Put on one zero, their energies agreed within 0.13 meV per atom in nine of ten, but about one magnetic run in fifty ended in another state."}, "notes": ["A learned potential took the relaxation's first steps, and DFT finished it. No distortion of lower symmetry was looked for, except any that an order of spins or orbitals brings, so the crystal may be unstable against one.", "The hull is built from a list of measured and predicted phases of these elements, in the same method. Most of those were relaxed by a learned potential and then loosely by DFT, which in a few left the potential's cell as it was.", "In our tests the cohesive energies of 22 transition metals missed by 0.4 eV per atom on average, and a compound carries its elements' errors in proportion.", "The states at the Fermi level are averaged over about 0.1 eV.", "A label such as Fe1 counts that element's sites, in the structure's order.", "The formation energy is relative to ferromagnetic bcc Fe, ferromagnetic fcc Ni and fcc Rh.", "Our list of phases has no other structure of this formula, so none was compared.", "r²SCAN puts the magnetic metals Cr, Fe and Co too low in energy beside many of their compounds, so one that has been made can seem unstable, most of all where that element is among its competing phases. In our tests, the formation energies of CoSb, Co₂P, Zr₂Co, HfCo₂, FeGe, FeSi and Cr₃Si lay about 0.1 to 0.2 eV per atom above measured ones, but those of Pt's alloys with Cr or Fe (CrPt₃, FePt, FePt₃ and Fe₃Pt) lay about as far below.", "The calculation leaves out spin–orbit coupling, which is strong on Rh, and can change or remove the moments, and with them the order and any gap.", "r²SCAN can give a metal moments that are too large, or that the real one lacks, and can choose the wrong order."], "caution": "Some of these results are doubtful; see the notes after them.", "structure": {"cell": {"a": 4.21, "b": 12.651, "c": 5.984}, "sites": [["Fe", "2a", 0, 0, 0], ["Fe", "4i", 0, 0.3333, 0], ["Fe", "4j", 0, 0.3379, 0.5], ["Ni", "2d", 0, 0, 0.5], ["Rh", "4l", 0, 0.5, 0.2436], ["Rh", "8n", 0, 0.1688, 0.2498]], "relaxed_in": "r²SCAN", "before_relaxation": {"source": "a calculated one from the Alexandria database", "space_group": "Cmmm", "cell": {"a": 3.849, "b": 11.58, "c": 7.127}, "sites": [["Fe", "2a", 0, 0, 0], ["Fe", "4i", 0, 0.3292, 0], ["Fe", "4j", 0, 0.3411, 0.5], ["Ni", "2d", 0, 0, 0.5], ["Rh", "4l", 0, 0.5, 0.2444], ["Rh", "8n", 0, 0.1663, 0.2567]]}}, "values": {"formation_energy_eV_per_atom": -0.2, "energy_above_hull_meV_per_atom": 0, "cohesive_energy_eV_per_atom": 5.25, "band_gap_eV": 0.0, "states_at_fermi_level_per_eV_per_atom": 0.54, "unenhanced_sommerfeld_coefficient_mJ_per_K2_per_mol_of_atoms": 1.27, "density_g_per_cm3": 9.95, "volume_Å3_per_atom": 13.28, "magnetic_order": "ferromagnetic", "kind_of_order_is_decided_in_this_method": true, "net_moment_μB_per_formula_unit": 23.91, "dimensions_of_bonding": 3, "is_polar": false, "nearest_neighbours_Å": {"Fe–Rh": 2.56, "Ni–Rh": 2.6}, "neighbours": {"Fe1": "8 Rh (4 at 2.56 and 4 at 2.61 Å), 4 Fe at 2.98 Å and 2 Ni at 2.99 Å", "Fe2": "8 Rh (4 at 2.56 and 4 at 2.58 Å) and 6 Fe (4 at 2.98 and 2 at 2.99 Å)", "Fe3": "8 Rh (2 at 2.56, 4 at 2.58 and 2 at 2.61 Å), 2 Ni at 2.94 Å and 4 Fe (2 at 2.99 and 2 at 3.06 Å)", "Ni": "8 Rh (4 at 2.60 and 4 at 2.61 Å) and 6 Fe (4 at 2.94 and 2 at 2.99 Å)", "Rh1": "6 Fe at 2.56 Å, 2 Ni at 2.60 Å and 6 Rh (1 at 2.92, 4 at 3.00 and 1 at 3.07 Å)", "Rh2": "7 Fe (1 at 2.56, 4 at 2.58 and 2 at 2.61 Å), 1 Ni at 2.61 Å and 6 Rh (2 at 2.94, 2 at 2.99 and 2 at 3.00 Å)"}, "lowest_mixture_of_other_formulas": [{"formula": "FeRh", "space_group": "Pm-3m", "share_of_atoms": 0.722, "formation_energy_eV_per_atom": -0.235, "structure_is_from": "the Materials Project"}, {"formula": "FeNi2Rh", "space_group": "P4/mmm", "share_of_atoms": 0.167, "formation_energy_eV_per_atom": -0.135, "structure_is_from": "Alexandria"}, {"formula": "FeRh7", "space_group": "Fm-3m", "share_of_atoms": 0.111, "formation_energy_eV_per_atom": -0.065, "structure_is_from": "Alexandria"}], "energy_above_that_mixture_meV_per_atom": 0}, "notes_on_the_results": {"notes": ["The crystal's relaxation moved far from the starting structure."]}, "run_times": {"relaxation_and_ground_state": ["The learned potential PET-OMat, first guess at the structure, which DFT may not use (12 atoms): 9 s on 4 vCPUs (AMD EPYC).", "r²SCAN single point, 14 runs (12 atoms): from 22 s (192 k-points, light settings) to 1.8 min (192 k-points, spin-polarised, light settings) on 4 vCPUs (Intel Xeon), summing to 13 min.", "r²SCAN single point, 25 runs (spin-polarised): from 23 s (12 atoms, 288 k-points, light settings) to 2.7 min (24 atoms, 96 k-points, light settings) on 16 vCPUs (Intel Xeon), summing to 26 min.", "r²SCAN relaxation, 4 runs (12 atoms, spin-polarised): from 29 s (270 k-points, 3 steps) to 47 s (240 k-points, 10 steps) on 16 vCPUs (Intel Xeon), summing to 2.4 min.", "r²SCAN single point with band energies (12 atoms, 540 k-points, bands at 244 k-points, spin-polarised): 62 s on 16 vCPUs (Intel Xeon).", "Together these used 8.6 vCPU-hours."]}}